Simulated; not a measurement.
{"step": "SiH2I2* → SiH2I* + I*", "covered_by": "Br*, 10 in the cell, or 7.4 a nm²", "face": "Mo₃Si(110)", "about": "Part of a network of reactions for the thermal atomic layer deposition of Mo3Si on itself. The slab was cut from the crystal at rev-vdW-DF2's lattice (a = 4.891 Å), and is 6.7 Å thick, with its lowest 44% of atoms held and Si outermost. In rev-vdW-DF2 it had the lowest surface energy of 15 endings of 5 low-index faces that aren't polar, each in its smallest cell, at chemical potentials midway between those of the film's equilibria with its two neighbouring solids. In rev-vdW-DF2's tests of this slab with Cl, CO and an adatom, a finer k-mesh than the energies' moved an energy of adsorption by up to 0.008 eV (0.5%), a wider cell (where the site was the same) by 0.005 eV (0.3%), and more held layers by 0.05 eV (3.1%), where the percentages are of those energies' mean size.", "method": "Plane-wave PAW DFT in our DFT code. rev-vdW-DF2 made the structures and vibrations, from starts that learned potentials proposed, and r²SCAN+rVV10, optB88-vdW and RPBE are single points on those structures. optB88-vdW is close kin to rev-vdW-DF2, so their agreement shows little. RPBE has no dispersion, so it binds large fragments too weakly, to the slab and to each other. A star marks what is adsorbed. Energies are electronic, with no zero-point energy unless they say so. PET-MAD ran with D3 dispersion. The slab is Mo48Si24, with its lowest 32 atoms held, in a cell of 1.35 nm² by 25 Å, with a dipole correction. Its k-mesh is 2×2 shifted for structures and 3×3 shifted for energies, which are extrapolated from a Gaussian smearing of 0.2 eV. Each energy had a search for lower electronic states. rev-vdW-DF2's also tested for a magnet, and the other methods have spin only where it found one. In a bond or a structure the slab's atoms are marked (s) and the layer's (l), and z is from the slab's highest atom under the layer alone. Atoms count as bonded within 1.22 times the sum of their covalent radii plus 0.1 Å, and hollows of different stacking aren't told apart. Wavenumbers are with the slab held still, so by the reduced mass the stretch of a bond to one of its atoms is too low, by up to about half where that atom is much the lighter. The layer is held still too, so the stretch of a heavy atom's bond to one of its light atoms can be several times too low. The layer's copies are spectators, and whatever the equation names is added to them. Every structure has that same count, which stay whole on the slab but are arranged anew, and its energy is taken against the layer alone, as its own search arranged it, which needn't be the lowest way. What is added can squeeze the spectators into the rest of a small cell, which can cost more than on a wide face at this coverage. Only a metal atom that is added, bare or in a complex, may bond to spectators, and not if one of its ligands is their like. Any other bond to one counts as another species, and so as another step. Whether such a layer would form, or last at a process's temperature, isn't tested here. Each reactant and product is at its lowest found, in a cell of its own with the whole layer. But SiH2I2* was sought by landing the free molecule, so a lower form may lie behind a barrier. A path may pass through such a form, and the values still count from the given one.", "the_layer_alone_in_rev-vdW-DF2": {"copies_by_their_bonds": {"Br to 1 Mo and 1 Si": 6, "Br to 1 Mo": 2, "Br to 1 Si": 2}}, "search": "The learned potential PET-MAD began 18 scans and 40 guesses with the bonds half made, tried tops in 112 further arrangements of the spectators, and refined the lowest. DFT tried 1 of its lowest paths, and a lower one may exist. Moves between sites, of the spectators too, are taken to be faster than the step.", "known_errors": ["Against 15 barriers of small molecules on Ru, Rh, Ir and NiAl, derived from measurements (three are those of functionals that match molecular beams, one of them RPBE), the mean absolute error was 0.41 eV (46% of the mean size) in rev-vdW-DF2, 0.50 (55%) in r²SCAN+rVV10, 0.35 (39%) in optB88-vdW and 0.16 (18%) in RPBE. On average rev-vdW-DF2 put the 7 from the gas 0.56 eV (77%) too low, the 5 splittings on the surface 0.29 eV (31%) too low and the 3 recombinations 0.28 eV (22%) too high. In rev-vdW-DF2, 29 differences between them of over 0.2 eV (0.87 on average) were 58% off, and 86% had the right sign. So rev-vdW-DF2 missed our pass mark (0.2 eV and 25%, with differences under 50% off and 85% right in sign). RPBE met it. Trends between faces are barely tested. No measured case had a halogen, a precursor or a large ligand, or was on Mo or a silicide.", "That check is of clean faces. Among spectators only two values were checked, water's binding among O on Ru and CO's barrier to burning among O on Rh (with 0.44 of a layer, against the measured 0.5), and the mean absolute error was 0.18 eV (20% of the mean size) in rev-vdW-DF2, 0.33 (37%) in r²SCAN+rVV10, 0.18 (21%) in optB88-vdW and 0.27 (30%) in RPBE. These are too few for a pass.", "A lower arrangement may exist. A fragment that is no step's reactant has seldom had such a start.", "Of 161 random states and tops on covered faces, a search twice as long from another seed found one lower by over 0.1 eV for 29 (18%), by 1.12 eV at most, and only a higher one for 25. It found one for 1 of the 2 that had none.", "In 14 random cases with no spin in the narrower cells, VASP's r²SCAN+rVV10 gave the saddles' heights over their two ends within 0.008 eV of this program's on average (1.0% of their mean size), and 0.04 eV at worst."], "outcome": "The top is a saddle that was converged on DFT's forces, with a negative curvature along its mode. DFT relaxations from its two sides gave the structures before and after it. Those could stop at 0.05 eV/Å, so either may be a shelf and no true minimum.", "top_above_the_reactants_eV": {"covered": {"rev-vdW-DF2": 1.61, "r²SCAN+rVV10": 1.83, "optB88-vdW": 1.79, "RPBE": 2.89, "range": "1.28 eV, 63% of their mean size (0.22 eV without RPBE)"}, "clean": {"rev-vdW-DF2": 0.15, "r²SCAN+rVV10": 0.14, "optB88-vdW": 0.16, "RPBE": 0.19}}, "top_above_the_free_molecule_eV": {"covered": {"rev-vdW-DF2": 1.21, "r²SCAN+rVV10": 1.38, "optB88-vdW": 1.24, "RPBE": 3.18, "range": "1.97 eV, 112% of their mean size (0.17 eV without RPBE)", "signs": "agree"}, "clean": {"rev-vdW-DF2": -1.72, "r²SCAN+rVV10": -1.83, "optB88-vdW": -1.58, "RPBE": -0.72}}, "top_above_the_products_eV": {"covered": {"rev-vdW-DF2": 0.62, "r²SCAN+rVV10": 0.84, "optB88-vdW": 0.53, "RPBE": 0.64, "range": "0.31 eV, 47% of their mean size (0.31 eV without RPBE)"}, "clean": {"rev-vdW-DF2": 0.39, "r²SCAN+rVV10": 0.22, "optB88-vdW": 0.53, "RPBE": 0.25}}, "reaction_energy_eV": {"covered": {"rev-vdW-DF2": 0.99, "r²SCAN+rVV10": 0.99, "optB88-vdW": 1.25, "RPBE": 2.24, "range": "1.25 eV, 91% of their mean size (0.26 eV without RPBE)", "signs": "agree"}, "clean": {"rev-vdW-DF2": -0.24, "r²SCAN+rVV10": -0.08, "optB88-vdW": -0.37, "RPBE": -0.06}}, "rise_of_the_top_from_the_clean_face_eV": {"rev-vdW-DF2": 2.93, "r²SCAN+rVV10": 3.21, "optB88-vdW": 2.83, "RPBE": 3.9, "range": "1.07 eV, 33% of their mean size (0.38 eV without RPBE)", "signs": "agree"}, "rates": {"about": "By transition-state theory, at kT/h over the highest in free energy of the top and the two sides, with no tunnelling, diffusion or count of equivalent paths. Where two fragments meet, a constant is per site, and is to be multiplied by both coverages. The adsorbate's atoms vibrate harmonically on a rigid slab, with imaginary modes and those under 50 cm⁻¹ raised to that, which understates the entropy of what is loosely bound. They leave out the layer's own vibrations and the entropy of its arrangements.", "°C": [200, 300, 400], "forward": {"rev-vdW-DF2_zero_point_change_to_the_top_eV": -0.04, "rev-vdW-DF2_prefactor_over_the_top_at_300_°C_per_s": "1.2e+12", "log10_rate_constant_per_s": {"rev-vdW-DF2": [-4.7, -1.7, 0.4], "r²SCAN+rVV10": [-7.0, -3.6, -1.3], "optB88-vdW": [-6.6, -3.3, -1.0], "RPBE": [-18.3, -12.9, -9.2], "range": [13.6, 11.2, 9.6], "range_without_RPBE": [2.3, 1.9, 1.7]}}, "backward": {"rev-vdW-DF2_zero_point_change_to_the_top_eV": -0.03, "rev-vdW-DF2_prefactor_over_the_top_at_300_°C_per_s": "6.0e+12", "log10_rate_constant_per_s": {"rev-vdW-DF2": [6.4, 7.6, 8.4], "r²SCAN+rVV10": [4.1, 5.6, 6.7], "optB88-vdW": [7.3, 8.3, 9.0], "RPBE": [6.2, 7.4, 8.2], "range": [3.2, 2.7, 2.3], "range_without_RPBE": [3.2, 2.7, 2.3]}}, "from_the_gas": {"about": "Of an ideal gas that is trapped at every collision, and then either leaves or takes this step, on 15 sites a nm². It assumes a free way to where the path begins, which may be a ready hole in the layer, so the real chance may be orders of magnitude lower.", "collisions_per_site_and_s_at_10_Pa": [4800.0, 4400.0, 4000.0], "log10_chance_per_collision_if_the_way_in_is_free": {"rev-vdW-DF2": [-18.1, -15.7, -13.9], "r²SCAN+rVV10": [-19.9, -17.2, -15.3], "optB88-vdW": [-18.5, -16.0, -14.2], "RPBE": [-39.1, -33.0, -28.7], "range": [21.0, 17.3, 14.8], "range_without_RPBE": [1.8, 1.5, 1.4]}}}, "in_rev-vdW-DF2": {"apart": {"SiH2I2*": "it lies clear of the slab", "I*": "I to 1 Mo and 1 Si", "SiH2I*": "Si to 1 Mo and 1 Si; H to 1 Mo"}, "along_the_path": {"before": {"eV_against_the_top_on_the_structures_mesh": -0.76, "parting_Si2–I5_Å": 2.52, "bonded": "I to 1 Mo"}, "top": {"eV_against_the_top_on_the_structures_mesh": 0.0, "parting_Si2–I5_Å": 2.89, "bonded": "Si to 1 Si; I to 1 Mo"}, "after": {"eV_against_the_top_on_the_structures_mesh": -0.23, "parting_Si2–I5_Å": 3.49, "bonded": "Si to 1 Si; I to 1 Mo"}}, "at_the_top": {"bonds_to_the_slab_Å": {"Si2–Si(s)": [2.58], "I5–Mo(s)": [2.84]}, "own_bonds_Å": {"I1–Si2": 2.45, "Si2–H3": 1.48, "Si2–H4": 1.49, "Si2–I5": 2.89}, "bader_charge_e": 0.02, "bader_charges_e": {"I1": -0.47, "Si2": 1.89, "H3": -0.61, "H4": -0.52, "I5": -0.27}, "work_function_eV": {"the_layer_alone": 5.41, "with_it": 5.35}, "wavenumbers_cm-1": "195i 27 39 60 80 92 109 192 341 542 583 619 731 2008 2176", "to_the_nearest_spectators_Å": ["Si2–Br(l) 3.45", "I5–Br(l) 3.49", "I5–Br(l) 3.52"], "structure_Å": "I1 0.00 0.00 4.24; Si2 0.20 1.00 2.01; H3 1.53 0.62 1.48; H4 -0.85 2.06 1.90; I5 1.75 3.44 2.20; Si(s) -0.95 0.15 -0.13; Mo(s) 1.49 3.61 -0.62; Br(l) 1.88 -1.98 1.62; Br(l) -1.67 4.16 2.20; Br(l) 3.78 6.31 2.15"}}, "notes": ["SiH2I2* is bound differently on the clean face (Si to 2 Mo and 2 Si; H to 1 Mo (×2)), so the two faces' values are of unlike states.", "In RPBE the reactant lies above the free molecule at this structure, so barriers and rates from that state mean little there."], "doubts": ["The barrier to getting through the layer from the gas has no estimate here, and may be what limits this step.", "Some of these results are doubtful; see the notes after them."], "notes_on_the_results": {"doubts": ["In rev-vdW-DF2 2 of 5 starts of SiH2I2* on the clean face didn't stay as they were. The lowest of those became SiHI2* + H*, 0.04 eV below the given state, which may be short-lived.", "On PET-MAD 36 of 112 starts of SiH2I2* on the clean face broke up, so it may split as it lands. Its state is only the lowest that stayed whole.", "In rev-vdW-DF2 2 of 5 starts of SiH2I* on the clean face didn't stay as they were. The lowest of those became SiH2* + I*, 0.51 eV below the given state, which may be short-lived."]}, "run_times": ["a search for a fragment's layers with the learned potential PET-MAD (92 atoms): 2,892 s on 16 vCPUs (AMD EPYC).", "anneals by molecular dynamics, and relaxations with a learned potential, and not DFT (82 atoms): 86 s on one shared H100.", "relaxations with a learned potential, and not DFT (82 atoms): 2 s on one shared H100.", "rev-vdW-DF2 relaxation of a slab in our DFT code, 5 runs (82 atoms): 75 to 110 s each on 16 vCPUs (AMD EPYC).", "rev-vdW-DF2 single point on a slab in our DFT code, with a search for lower electronic states, 4 runs (82 to 87 atoms): 21 to 367 s each on 16 vCPUs (AMD EPYC).", "a search for a fragment's poses with the learned potential PET-MAD (77 atoms): 943 s on 16 vCPUs (AMD EPYC).", "a search for a step's saddles with the learned potential PET-MAD, 2 runs (77 to 87 atoms): 883 to 1,684 s each on 16 vCPUs (AMD EPYC, Intel Xeon).", "a search for a fragment's poses among spectators with the learned potential PET-MAD (87 atoms): 676 s on 16 vCPUs (Intel Xeon).", "rev-vdW-DF2 search for a saddle and its ends in our DFT code, with the learned potential PET-MAD choosing the steps (87 atoms): 396 s on 16 vCPUs (AMD EPYC).", "r²SCAN+rVV10 single point on a slab in our DFT code, with a search for lower electronic states, 2 runs (82 to 87 atoms): 125 to 173 s each on 16 vCPUs (AMD EPYC).", "optB88-vdW single point on a slab in our DFT code, with a search for lower electronic states, 2 runs (82 to 87 atoms): 44 to 244 s each on 16 vCPUs (AMD EPYC, Intel Xeon).", "RPBE single point on a slab in our DFT code, with a search for lower electronic states, 2 runs (82 to 87 atoms): 62 to 86 s each on 16 vCPUs (Intel Xeon).", "rev-vdW-DF2 force constants of an adsorbate by finite differences in our DFT code (87 atoms): 412 s on 16 vCPUs (AMD EPYC)."]}